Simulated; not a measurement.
{"material": "A free film of polar orthorhombic (Pca2₁) Hf0.5Zr0.5O2 with (001) faces, 6 layers of cations thick, at its crystal's own lattice, with 1 × (O replaced by N on the polarisation's positive face and H⁺ added on its negative one) in the cell", "series": ["A free film of polar orthorhombic (Pca2₁) Hf0.5Zr0.5O2 with (001) faces, 6 layers of cations thick, at its crystal's own lattice. What changes is what cancels the polarisation's bound charge.", "A free film of a compound in the phase polar orthorhombic (Pca2₁) with (001) faces, 6 layers of cations thick, at its crystal's own lattice, with 1 × (O replaced by N on the polarisation's positive face and H⁺ added on its negative one) in the cell. What changes is the compound."], "method": "Plane-wave PAW DFT in VASP 6.6.1, with static nuclei and a 600 eV cutoff, on a neutral periodic film of Zr6Hf6O23HN with 14 Å of vacuum and a dipole correction. It was cut from the crystal's r²SCAN+rVV10 structure (indexed on a cell of 5.249, 5.038 and 5.061 Å at 90.0°, 90.0° and 90.0°), with a face of 5.038 × 5.249 Å at 90.0°. Hf and Zr fill alternate planes, which cross the film. Energies are on a 2×2 k-mesh that is shifted off Γ. Levels are on a 2×2 one with Γ, which can miss a band's edge, and so are HSE06's energies, as differences from r²SCAN+rVV10's. One-shot HSE06 is HSE06's energy and levels on r²SCAN+rVV10's orbitals, without self-consistency. There is no vibrational energy, substrate or electrode. The learned potential PET-MAD, with an electrostatic term of ours, relaxed 817 arrangements of a face on 1 cut of the crystal, with the inside held, and then 44 whole films. It also relaxed 8 starts made from the forms that like films take at another thickness or strain, in a smaller cell or in a like compound, or from its own with Hf and Zr exchanged. This film comes from such a start. With steps from PET-MAD, r²SCAN+rVV10 relaxed 3 structures, and this is the lowest that keeps the phase. The others ended +0.04 and +0.06 eV from it. No larger cell was searched, and no other phase unless this film or a like one fell into it. Every atom was free, with no symmetry. The other functionals' values are single points on that structure and on its crystal's. By our own marks, a film keeps its phase if at most a twentieth of its middle layers' bonds break, as few are new, and as vectors they lie within 0.35 Å of the crystal's on average. A bond that moves by over 1.2 Å counts as broken.", "known_errors": ["We have no measured energy for this sort of ending.", "The crystals' ionisation energies in HSE06, one-shot or self-consistent, against 9 from photoemission on oxides and GaN: 7% off on average (our mark is 10%), and 3 are too large in size; the changes between them are 71% off (mark 50%), and 24 of 27 go the right way. This missed our marks.", "A search with twice the effort, from another seed, found a lower form, by over 0.02 J/m², in 3 of 34 films with an ending or moved ions that keep their phase. The largest gain was 0.09 J/m², or 8% of their mean surface energy.", "The records give the forms so found, but a film with no such start may have missed as much.", "With hydrogen on the faces, the levels depend on which of several nearly tied arrangements is lowest. In 33 of our first 94 watered films with several forms, those within 0.1 eV of each other differed by over 0.5 eV in the vacuum's step, and by up to 1.9 eV, or 30% of an ionisation energy.", "In PBEsol, Quantum ESPRESSO's energies for each area differ from VASP's by 1.1% on average, in 82 of our bare films.", "On average over the 306 of our bare Hf0.5Zr0.5O2 films that had both, one-shot HSE06 differs from self-consistent HSE06 by 0.2% in the energy for each area, +0.05 eV (+0.6%) in the ionisation energy and +0.13 eV (+2.4%) in the gap."], "doubts": ["Some of these results are doubtful; see the notes after them."], "thickness_at_the_crystal's_density_nm": 1.52, "r²SCAN+rVV10_phase": "Of the 42 bonds that its middle has as cut, it has broken 0, and it has made 0 new. As vectors they lie 0.07 Å from the crystal's. The coordination there is 6.8. So it keeps its phase.", "energies": {"about": "The film's energy over that of its crystal and the gases, for the area of its two faces, so it's their mean. The cell takes up 1 NH3 and gives off 1 H2O, as free molecules at 0 K.", "surface_energy_J_per_m2": {"r²SCAN+rVV10": 2.657, "r²SCAN": 2.419, "PBEsol": 2.214, "LDA": 2.445, "one-shot HSE06": 2.24, "HSE06": 2.236, "spread_as_percent_of_the_main_value": 17}, "the_compound's_usual_phase": "monoclinic (P2₁/c)", "the_film's_energy_over_that_phase's_crystal_and_the_gases_meV_per_cation": {"r²SCAN+rVV10": 770.3, "r²SCAN": 720.8, "PBEsol": 664.9, "LDA": 716.4, "one-shot HSE06": 682.8, "HSE06": 682.3}, "its_own_crystal's_part_of_that_meV_per_cation": {"r²SCAN+rVV10": 39.3, "r²SCAN": 55.3, "PBEsol": 55.8, "LDA": 43.9, "one-shot HSE06": 66.7, "HSE06": 67.1}, "energy_of_the_change_from_the_bare_film_eV": {"for": "each pair of charges", "r²SCAN+rVV10": 2.899, "r²SCAN": 3.122, "PBEsol": 2.64, "LDA": 2.356, "one-shot HSE06": 3.063, "HSE06": 3.061, "methods_agree_on_the_sign": "yes"}}, "r²SCAN+rVV10_stress": {"about": "The film's stress beyond its crystal's, as the mean of its two faces. It's positive where a face would shrink, and x is along the cell's first axis.", "surface_stress_N_per_m": {"xx": -0.45, "yy": -1.69, "xy": -0.59}}, "r²SCAN+rVV10_polarisation": {"the_crystal's_bound_charge_by_formal_charges": "0.91 e on each face of the cell (55 μC/cm²), positive on the bottom", "opposite_charge_of_the_moved_ions_e": 1, "cations'_mean_shift_against_the_anions_along_x_y_and_the_normal_A": {"in_the_crystal": [0.0, 0.0, -0.289], "in_the_film's_middle": [-0.002, -0.003, -0.313]}, "about_that_shift": "The film's is the crystal's, plus the mean change in each middle cation's offset from the centre of the 8 anions that are its nearest in the unstrained crystal.", "that_shift_in_the_middle_along_the_crystal's_as_percent_of_it": 108}, "levels_eV": {"the_top's_vacuum_over_the_bottom's": {"r²SCAN+rVV10": -1.36, "r²SCAN": -1.36, "PBEsol": -1.27, "LDA": -1.29, "HSE06": -1.52}, "about_the_edges": "Against the vacuum beside each face. The film's own edges are its last filled and first empty levels, wherever in the film they lie. The crystal's edges are those of the bulk, placed by the mean potential at the middle layers' cations, so they leave out surface states and confinement.", "the_film's_own_edges": {"r²SCAN+rVV10": {"top": {"ionisation_energy": 6.01, "electron_affinity": 2.48}, "bottom": {"ionisation_energy": 7.39, "electron_affinity": 3.86}, "gap": 3.53}, "one-shot HSE06": {"top": {"ionisation_energy": 6.62, "electron_affinity": 2.07}, "bottom": {"ionisation_energy": 8.0, "electron_affinity": 3.45}, "gap": 4.54}, "HSE06": {"top": {"ionisation_energy": 6.5, "electron_affinity": 2.03}, "bottom": {"ionisation_energy": 8.02, "electron_affinity": 3.55}, "gap": 4.47}}, "the_crystal's_edges": {"r²SCAN+rVV10": {"top": {"ionisation_energy": 6.71, "electron_affinity": 2.12}, "bottom": {"ionisation_energy": 8.09, "electron_affinity": 3.5}, "gap": 4.58}, "one-shot HSE06": {"top": {"ionisation_energy": 7.46, "electron_affinity": 1.63}, "bottom": {"ionisation_energy": 8.84, "electron_affinity": 3.01}, "gap": 5.83}, "HSE06": {"top": {"ionisation_energy": 7.39, "electron_affinity": 1.66}, "bottom": {"ionisation_energy": 8.9, "electron_affinity": 3.17}, "gap": 5.73}}}, "r²SCAN+rVV10_structure": {"about": "Coordinations are Hoppe's effective ones, with their weighted bond lengths. An anion's charge is Bader's, with its hydrogens'. A face's anions are those down to 1.2 Å under its outer layer of cations.", "space_group_within_0.05_A": "P1", "its_cut_leaves_two_like_faces": false, "the_crystal": {"coordination": 6.8, "bond_A": 2.139, "bader_charge_e": 2.67, "anions": ["4 O on 3 cations at 2.11 Å, -1.33 e", "4 O on 4 cations at 2.18 Å, -1.34 e"]}, "layers_of_cations_from_the_top": {"coordination": [5.7, 6.7, 6.8, 6.7, 6.7, 5.0], "bond_A": [2.1, 2.14, 2.14, 2.142, 2.135, 2.068], "bader_charge_e": [2.62, 2.67, 2.67, 2.66, 2.6, 2.51]}, "spacings_between_them_A": [2.497, 2.543, 2.51, 2.57, 2.205], "their_changes_from_the_crystal's_percent": [-1.3, 0.5, -0.8, 1.6, -12.8], "each_face's_anions_and_any_foreign_ones_inside": {"top": ["1 O on 2 cations at 2.01 Å, -1.24 e", "2 O on 3 cations at 2.17 Å, -1.35 e", "1 OH on 2 cations at 2.18 Å, -0.68 e"], "bottom": ["2 O on 2 cations at 1.97 Å, -1.23 e", "2 O on 4 cations at 2.20 Å, -1.37 e"], "inside": ["1 N on 4 cations at 2.11 Å, -1.66 e"]}, "cell_A": [[5.038, 0.0, 0.0], [-0.002, 5.249, 0.0], [0.0, 0.0, 29.4]], "fractional_positions": {"H": "0.4543 0.8836 0.7621", "O": "0.5341 0.7725 0.7399; 0.4862 0.2614 0.7347; 0.0706 0.8596 0.6754; 0.9387 0.3539 0.6753; 0.5457 0.7255 0.6529; 0.4643 0.2257 0.6495; 0.0801 0.6164 0.5875; 0.9261 0.1160 0.5870; 0.5413 0.7548 0.5672; 0.4595 0.2504 0.5659; 0.9198 0.3604 0.5025; 0.0717 0.8610 0.5013; 0.5409 0.7276 0.4809; 0.4569 0.2232 0.4799; 0.0824 0.6144 0.4167; 0.9218 0.1154 0.4161; 0.5456 0.7531 0.3945; 0.4535 0.2489 0.3932; 0.0165 0.8103 0.3299; 0.5172 0.7778 0.3051; 0.4841 0.2687 0.3028; 0.0981 0.7077 0.2448; 0.9253 0.2070 0.2379", "Zr": "0.2981 0.5035 0.6959; 0.7382 0.4573 0.6085; 0.2690 0.5193 0.5229; 0.7376 0.4573 0.4375; 0.2858 0.5301 0.3497; 0.8133 0.5092 0.2726", "Hf": "0.7098 0.0286 0.6932; 0.2581 0.9504 0.6107; 0.7262 0.0211 0.5233; 0.2631 0.9533 0.4380; 0.7105 0.0388 0.3510; 0.1803 0.0299 0.2781", "N": "0.9836 0.3028 0.3252"}}, "notes_on_the_results": {"doubts": ["The bare film leaves this phase, so the energy of the change from it includes that, and is only rough. "]}, "run_times": ["a crystal's r²SCAN+rVV10 relaxation in VASP, with steps from PET-MAD, 2 runs (12 atoms): 219 to 255 s each on 16 vCPUs (AMD EPYC).", "a search of the faces with the learned potential PET-MAD, 5 runs (36 to 37 atoms): 178 to 459 s each on 16 vCPUs (AMD EPYC, Intel Xeon).", "a film's r²SCAN+rVV10 relaxation in VASP, with steps from PET-MAD, 13 runs (36 to 37 atoms): 588 to 4,136 s each on 16 vCPUs (AMD EPYC, Intel Xeon).", "relaxations with the learned potential PET-MAD, 5 runs (36 to 37 atoms): 29 to 91 s each on 8 vCPUs (AMD EPYC).", "a film's single points in VASP, in r²SCAN+rVV10, r²SCAN, PBEsol and the LDA, with Bader's charges by critic2, 2 runs (36 to 37 atoms): 469 to 792 s each on 16 vCPUs (AMD EPYC, Intel Xeon).", "a film's one-shot HSE06 single point in VASP, after one in r²SCAN+rVV10, 2 runs (36 to 37 atoms): 364 to 390 s each on 16 vCPUs (AMD EPYC, Intel Xeon).", "a film's HSE06 single point in VASP, after one in r²SCAN+rVV10, 2 runs (36 to 37 atoms): 2,029 to 2,094 s each on 32 vCPUs (AMD EPYC).", "a crystal's single points in VASP, in r²SCAN+rVV10, r²SCAN, PBEsol and the LDA, with Bader's charges by critic2 (12 atoms): 192 s on 8 vCPUs (AMD EPYC).", "a crystal's one-shot HSE06 single point in VASP, after one in r²SCAN+rVV10, 3 runs (12 atoms): 125 to 210 s each on 8 vCPUs (AMD EPYC).", "a crystal's HSE06 single point in VASP, after one in r²SCAN+rVV10 (12 atoms): 576 s on 16 vCPUs (Intel Xeon).", "a crystal's single points in VASP, in r²SCAN+rVV10, r²SCAN, PBEsol and the LDA, with Bader's charges by critic2, 2 runs (12 atoms): 215 to 322 s each on 16 vCPUs (AMD EPYC).", "a crystal's HSE06 single point in VASP, after one in r²SCAN+rVV10, 2 runs (12 atoms): 929 to 1,308 s each on 32 vCPUs (AMD EPYC).", "a molecule's r²SCAN+rVV10 relaxation in VASP, and its single points in the other functionals, 2 runs (3 to 4 atoms): 344 to 457 s each on 16 vCPUs (AMD EPYC, Intel Xeon)."]}